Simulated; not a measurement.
{"formula": "BaGdAuS3", "space_group": "Cmcm", "property": "refractive index and optical absorption", "method": {"name": "r²SCAN by independent particles, moved to HSE06's gap, without excitons, local fields, phonons or spin–orbit coupling", "program": "dft", "known_error": "We have no test on magnets, and in our tests on 54 other crystals with direct gaps over 1.2 eV, it missed the refractive index measured below the gap by 3% on average."}, "notes": ["In a magnet one shift for all transitions is crude, and those within an ion's own shell, which colour many such crystals, are missing. If p, d or f levels of Au form a band edge, spin–orbit coupling mixes them, which can brighten a weak or forbidden transition, though not one that parity forbids, and can shrink the spread between polarisations. r²SCAN misplaces the f levels of Gd, so the transitions from or to them are unreliable.", "The onsets share the error of HSE06's gap. In our tests on 150 semiconductors to which it gave 1 to 4 eV, HSE06 missed the measured gap by 0.3 eV on average, and was up to about 1 eV too narrow in ionic ones.", "The remaining notes are on the crystal's structure and ground state.", "The gap in r²SCAN is typically 20 to 30% too narrow, by our tests.", "r²SCAN can choose the wrong magnetic order, or give one to a crystal that really has none."], "values": {"refractive_index_at_long_wavelengths": 2.55, "electronic_permittivity": 6.5, "refractive_index_at_589_nm": 2.74, "refractive_index_at_589_nm_by_polarisation": {"along a": 2.76, "along b": 2.67, "along c": 2.77}, "birefringence_at_long_wavelengths": 0.077, "birefringence_at_589_nm": 0.098, "abbe_number": null, "onset_of_direct_absorption_at_1_per_μm_eV": 2.76, "onset_above_band_gap_eV": 0.29, "onset_of_direct_absorption_at_10_per_μm_eV": 3.24, "direct_absorption_at_589_nm_per_μm": 0, "efficiency_of_an_ideal_solar_cell_0.5_μm_thick_by_direct_absorption_percent": 6.9}, "structure": {"cell": {"a": 4.125, "b": 13.744, "c": 10.401}, "sites": [["Ba", "4c", 0, 0.2537, 0.25], ["Gd", "4a", 0, 0, 0], ["Au", "4c", 0, 0.5381, 0.25], ["S", "4c", 0, 0.9239, 0.25], ["S", "8f", 0, 0.3642, 0.5511]], "relaxed_in": "r²SCAN", "starting_structure": "a calculated one from the Alexandria database"}, "ground_state": {"method": "r²SCAN", "program": "dft", "energy_above_hull_meV_per_atom": 59, "magnetic_order": "antiferromagnetic"}, "notes_on_the_results": {"notes": ["Every transition is moved up by 0.51 eV, which makes the least direct gap 2.65 eV, as in HSE06. The band gap in HSE06 is 2.46 eV, and without phonons nothing is absorbed between the two.", "The transition across r²SCAN's least direct gap is forbidden or nearly so: its Kane energy 2|p|²/m is under 0.01 eV. The first transition at that point whose mean Kane energy is 1 eV or more lies 1.15 eV higher.", "Some polarisation reaches 1 per μm at 2.72 eV, and at 2.96 eV all of them do, a spread of 0.24 eV. By axis, it is first reached at 2.72 eV along a, 2.96 eV along b and 2.77 eV along c.", "Up to 10 eV, the mean ε₂, smoothed by 0.1 eV, has a peak of 10 at 4.7 eV.", "The mean index rises by 0.1867 from 656 to 486 nm, for an Abbe number of 9.3, which doesn't count, since the crystal absorbs at or near those wavelengths.", "Sunlight (AM1.5G) offers 6.7 mA/cm² above the band gap of 2.46 eV, of which a film 500 nm thick on a mirror, with no reflection at its front, absorbs 3.5 by direct transitions. With only the radiative loss of a perfect absorber with that gap, a film's efficiency would be 6.9%."]}, "run_times": {"this_property": ["HSE06 single point with band energies (24 atoms, 12 k-points, bands at 6 k-points, spin-polarised): 78 s on 16 vCPUs (Intel Xeon).", "PBEsol+U single point (24 atoms, 6 k-points, spin-polarised): 17 s on 4 vCPUs (Intel Xeon).", "HSE06 single point (24 atoms, 12 k-points, spin-polarised): 2.1 min on 16 vCPUs (Intel Xeon).", "r²SCAN single point with independent-particle optics (24 atoms, 72 k-points, 306 bands, k·p interpolation between the k-points, spin-polarised): 7.3 min on 16 vCPUs (Intel Xeon).", "r²SCAN single point with independent-particle optics (24 atoms, 72 k-points, 1 k-point for the optics, 110 empty bands, spin-polarised): 3.2 min on 16 vCPUs (Intel Xeon).", "Together these used 3.7 vCPU-hours."]}}